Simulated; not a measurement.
{"formula": "AcCrO4", "space_group": "I4_1/amd", "property": "effective masses", "method": {"name": "r²SCAN+U without spin–orbit coupling or phonons, as the bare bands' conductivity masses, averaged over each edge's carriers at 300 K", "program": "The DFT code and BoltzTraP2 26.3.1"}, "notes": ["A carrier's mass is the harmonic mean over directions.", "The distance to the next band is the least at one k-point, among the states within 0.1 eV of the edge.", "The moments are held in their order, which a real crystal may have lost at 300 K. Another order, even of nearly the same energy, can halve or double a heavy mass.", "Values are capped at 50 mₑ. A heavier mass is only rough, and the interpolation's noise can make it far too light.", "These masses can depend strongly on the U, and with the same U two codes differed by a quarter in one of our tests. Real carriers in such a crystal may hop as small polarons, which are left out.", "Coordinates of k are in the reciprocal axes of the conventional cell.", "The remaining notes are on the crystal's structure and ground state.", "r²SCAN+U can choose the wrong magnetic order, or give one to a crystal that really has none."], "caution": "Some of these results are doubtful; see the notes after them.", "values": {"electron_mass_mₑ": 3.3, "electron_masses_by_direction_mₑ": {"in the ab plane": "over 50", "along c": 1.1}, "electron_density_of_states_mass_mₑ": 12, "effective_density_of_conduction_states_at_300_K_per_cm3": 1e+21, "conduction_bottom_at": "Γ", "distance_to_the_next_conduction_band_of_its_spin_eV": 0.82, "hole_mass_mₑ": 5.1, "hole_masses_by_direction_mₑ": {"in the ab plane": 5.0, "along c": 5.5}, "hole_density_of_states_mass_mₑ": 4.4, "effective_density_of_valence_states_at_300_K_per_cm3": 2.3e+20, "valence_top_at": "zone-boundary point k = (1, 0, 0)", "distance_to_the_next_valence_band_of_its_spin_eV": 2.18}, "structure": {"origin_choice": 2, "cell": {"a": 7.609, "c": 6.675}, "sites": [["Cr", "4a", 0, 0.75, 0.125], ["Ac", "4b", 0, 0.25, 0.375], ["O", "16h", 0, 0.0786, 0.7112]], "relaxed_in": "r²SCAN+U (U = 1 eV on Cr)", "starting_structure": "a calculated one from the Open Quantum Materials Database"}, "ground_state": {"method": "r²SCAN+U", "program": "dft", "energy_above_hull_meV_per_atom": 34, "magnetic_order": "antiferromagnetic"}, "notes_on_the_results": {"notes": ["The conduction band comes within 0.02 eV of its bottom at the zone-boundary point k = (1, 0, 0) too.", "Electrons, whose edge lies at Γ: 87 mₑ in the ab plane and 1.12 along c, with a harmonic mean of 3.27. Their band comes within 0.02 eV of that edge at the zone-boundary point k = (1, 0, 0), where the gap counts as direct. Their density-of-states mass, with all bands and valleys, is 11.8 mₑ. At the edge's own wavevector, the next band of its spin lies 0.88 eV higher. Among the states within 0.1 eV of the edge, that vertical distance falls to about 0.82 eV.", "The gap of these bands, 0.55 eV, is well under HSE06's, 2.29, but HSE06 can overstate the gaps of such compounds, so either may be the nearer.", "The real crystal may be a metal, without these band edges.", "The remaining notes are on the crystal's structure and ground state.", "The crystal lies 34 meV per atom above another structure of this formula, one built by analogy with a form of LaCrO₄, in space group P2_1/c.", "In our tests on oxides of tetravalent or pentavalent Cr, so narrow a gap in r²SCAN with a U was typically a quarter of HSE06's. So it may be several times too narrow, though the only one that we could set against measurement was too wide."], "on_the_method": {"known_error": "We have no test on magnets or on bands as narrow as its electrons' and holes', whose masses depend strongly on the functional and the U, and whose real carriers often hop as small polarons."}}, "run_times": {"this_property": ["r²SCAN+U single point with band energies, 5 runs (12 atoms, 192 k-points, spin-polarised): from 25 s (bands at 36 k-points) to 69 s (bands at 320 k-points) on 16 vCPUs (AMD EPYC), summing to 4.2 min.", "BoltzTraP2, band interpolation and Boltzmann transport (12 atoms, 4 bands, 439 irreducible k-points): 5 s on 4 vCPUs (AMD EPYC).", "Together these used 67 vCPU-minutes."]}}